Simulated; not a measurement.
{"formula": "Rb3SrCe2O6", "space_group": "C2/m", "property": "magnetic ordering temperature, exchange couplings and magnons", "method": {"name": "r²SCAN linear response, with a classical Monte Carlo", "program": "The DFT code and UppASD 6.0.2", "known_error": "Our tests had too few crystals with such spins to give its error, but a weak ferromagnet's temperature can be over ten times too high."}, "notes": ["These values belong to the calculated collinear order, which may well not be the real one, and another order would have others.", "The spins are turned slightly, with all the electrons free to relax, and the energy is mapped on E = −Σ J e·e over pairs of unit vectors, so a positive J favours parallel spins.", "The response is on a k-mesh of 448 points, with 132 empty bands and a smearing of 0.1 eV.", "The response leaves out the U with which the crystal was relaxed.", "The Curie–Weiss temperature is much rougher than an ordering temperature, and can have the wrong sign where couplings compete.", "The remaining notes are on the crystal's structure and ground state.", "r²SCAN+U can choose the wrong magnetic order, or give one to a crystal that really has none."], "caution": "Some of these results are doubtful; see the notes after them.", "structure": {"cell": {"a": 6.324, "b": 10.948, "c": 6.854, "beta": 107.91}, "sites": [["Rb", "2a", 0, 0, 0], ["Rb", "4g", 0, 0.3369, 0], ["Sr", "2d", 0, 0.5, 0.5], ["Ce", "4h", 0, 0.1668, 0.5], ["O", "4i", 0.2032, 0, 0.6807], ["O", "8j", 0.2395, 0.3212, 0.6822]], "relaxed_in": "r²SCAN+U (U = 1 eV on Ce)", "starting_structure": "a guess, made by putting other elements into another crystal's structure, and relaxing or resizing it with learned potentials"}, "values": {"curie_temperature_K": null}, "ground_state": {"method": "r²SCAN+U", "program": "dft", "energy_above_hull_meV_per_atom": 0, "magnetic_order": "ferromagnetic", "kind_of_order_is_decided_in_this_method": false}, "notes_on_the_results": {"notes": ["Because of the f moments of Ce, none of the figures below is given as a value.", "An oxide or a halide without a gap is often a false metal, whose couplings can be far from the real crystal's.", "In this calculation it is a metal. Its spins are Ce 0.50 μB, with what they induce around them. Spin–orbit coupling is left out, and the functional describes the f moments of Ce badly, so what follows may be far from the truth.", "The chief couplings in meV, each with the first atom's number of such neighbours: Ce–Ce +2.15 (3 at 3.65 Å), +0.02 (6 at 6.32 Å), +0.01 (3 at 7.30 Å).", "All of one atom's couplings add up to: Ce +6.63 meV. The model fades them out between 7 and 14 Å, and each sum is of the faded ones, though the chief couplings are given whole.", "In the model this order is stable against every small turn, so no spiral, canting or other order lies lower.", "In a classical Monte Carlo (UppASD) it orders at 12 K, against 26 K in mean field. In one direction its order has next to no stiffness, since its layers or chains are hardly coupled or since couplings cancel, and a lone layer or chain of such spins never quite orders. So the Monte Carlo's figure is only an estimate: the temperature at which the order spreads across the finite sample that was simulated, or across one of its layers. Whether and where the real crystal orders would depend on its anisotropy and on quantum fluctuations, which are left out. The Curie–Weiss temperature is +26 K.", "Magnons, by UppASD's linear spin-wave theory without anisotropy: their band is 52 meV wide, and the stiffness D of ħω = Dq² is 32 meV Å², the geometric mean of three principal values that run from 3.7 to 93. That is an exchange stiffness A of 0.06 pJ/m. The higher magnons would be broadened by the electrons' spin flips. The model holds these small moments at a fixed size, so its magnons may be far off.", "The remaining notes are on the crystal's structure and ground state.", "The magnetic order is undecided, since the lowest states are too close to rank with confidence.", "The ground state's Fermi level lies less than 0.1 eV above a gap of about 2.4 eV, with 1 electron between them for every 12 atoms, and less than 0.1 eV below a gap of about 1.0 eV, with 1 hole between them for every 12 atoms.", "The crystal comes out as a metal with its U, which suits insulators: a U favours moments, and an order of charges or orbitals that would open a gap can be missed."]}, "run_times": {"this_property": ["r²SCAN single point (12 atoms, 84 k-points, spin-polarised, light settings): 32 s on 4 vCPUs (AMD EPYC).", "r²SCAN single point with exchange couplings (12 atoms, 448 k-points, spin-polarised): 32 min on 16 vCPUs (Intel Xeon).", "UppASD, classical Heisenberg Monte Carlo temperature scan with the model's ground state and spin waves (2 spins and 100 couplings per cell, supercells of some thousands of spins): 32 s on 16 vCPUs (AMD EPYC).", "Together these used 8.7 vCPU-hours."]}}